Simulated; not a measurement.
{"material": "amorphous SiO₂/largely crystalline HfO₂ with an oxide layer of 50% In and 50% Zr", "family": "dipole layers between amorphous silica and largely crystalline hafnia", "design": {"dopant": "Zr", "codopant": "In", "share": 50}, "added_cations_1e14_per_cm2": {"In": 3.63, "Zr": 3.63}, "method": "Learned potentials made this structure. NEP89 quenched the two films, and PET-MAD relaxed them, and then, with every mass set to 25 u, melted the middle of the stack at 5000 K, held it at 3200 K for 4.5 ps, cooled it to 1400 K in 9 ps and then to 100 K, and relaxed it. r²SCAN at 500 eV (PAW, Γ point, dipole correction) then relaxed it for up to 12 steps, towards 0.12 eV/Å. Atoms tagged 0 stayed where the potentials put them, and those tagged 2 moved as one body. The undoped stacks' and crystalline oxides' values were calculated beforehand in the DFT code, with the same PAW files. A threshold shift is the vacuum step of a blank, which is the same stack with a layer of HfO₂, less this stack's.", "check_against_measurements": "This method missed its check: for six elements, differences between mean shifts were 0.32 V off, where 0.25 was allowed and predicting no change gives 0.44. That supports a large change's direction, and not its size. The other quantities are unchecked. No measured shift was compared for In. No measured shift was compared for Zr.", "limits": "There is no silicon channel, gate metal or fixed charge, and the layer was put at the interface by hand. The potentials have no explicit long-range electrostatics. PET-MAD's energies favour large dipoles more than r²SCAN's do, so it probably exaggerates differences between layers. The slab's free faces can set its gap. The melt's height is fixed by an assumed volume for each oxide, which the added thickness mostly repeats.", "note": "This is one small glass. Its step scatters from glass to glass by 0.6 to 1.2 V, depending on the layer, so only the mean of many is a prediction. A state's shares are as the DFT code divides it among the atoms, and another division would give other shares.", "zero_of_the_shifts": "The blank only adds HfO₂ to HfO₂, which should shift nothing, yet its vacuum step lies 0.26 ± 0.05 V from that of the stack with no layer, for an unknown cause. So the zero of these shifts is unsure by about that much, and those from the blank were mostly more negative than the measured ones. This layer's mean shift is negative from the blank and positive from the stack with no layer, so the calculation doesn't show which way it moves a threshold.", "threshold_shift_of_all_cells_V": {"mean": -0.121, "standard_error": 0.066, "cells": 128, "mean_from_the_stack_with_no_layer": 0.144}, "r2SCAN": {"vacuum_step_hafnia_less_silica_eV": -0.321, "slab_gap_eV": 3.046, "highest_filled_state_shares": {"O": 0.95, "Si": 0.0, "Hf": 0.05, "Zr": 0.0, "In": 0.0}, "lowest_empty_state_shares": {"O": 0.56, "Si": 0.04, "Hf": 0.04, "Zr": 0.02, "In": 0.33}, "threshold_shift_V": -1.509, "largest_force_left_eV_per_angstrom": 0.111, "dopants": {"In": {"effective_coordination_number": 4.23, "oxygen_bond_angstrom": 2.076, "share_of_its_oxygens_on_Si": 0.43, "share_of_its_oxygens_on_Hf": 0.57}, "Zr": {"effective_coordination_number": 4.24, "oxygen_bond_angstrom": 2.043, "share_of_its_oxygens_on_Si": 0.18, "share_of_its_oxygens_on_Hf": 0.71}}, "Si_O_Si_bridges": 44, "oxygens_on_one_Si": 8, "O_O_bonds": 0}, "structure_from_the_learned_potentials": {"cell_angstrom": [10.5, 10.5, 29.0], "elements": "O O Si O O Si O O O O Si Si O Si O O Si Si Si O Si O O O Si Si O O O O Si Si O O O O Si O O O O O Si O Si Si O Si O O O O Si O O O O O O O O Si O Si Si Si O O Si O O O O O Hf O O O O O O Hf Hf Hf Hf O Hf Hf O O O O O O O Hf O Hf O O O O O O Hf O Hf Hf O O Hf O Hf O O O O O Hf Hf Hf O O Hf O O O Hf O O O Hf Hf O O Hf O O O O Hf Hf O O O O Zr O O O Zr O O In Zr O O O O In In O O O In Zr", "tags": "1001110011011110011100101001010001101000000101000011000101100111111101012112212121111221111122222121122112221122212211111111222211122122121122221111111111111111111111", "positions_angstrom": [[6.94, 5.978, 11.351], [4.109, 6.675, 7.36], [1.584, 4.051, 7.883], [9.042, 1.452, 10.568], [6.839, 8.226, 12.73], [1.504, 4.388, 10.997], [2.352, 7.379, 5.607], [8.678, 5.124, 7.5], [3.698, 2.241, 9.844], [8.708, 3.724, 9.597], [1.629, 8.667, 6.327], [7.768, 6.984, 12.448], [7.467, 3.21, 14.975], [1.675, 8.953, 9.523], [9.067, 9.833, 12.077], [1.655, 8.47, 7.954], [7.398, 9.168, 8.416], [3.716, 5.896, 14.241], [8.176, 0.182, 11.055], [2.806, 3.752, 11.776], [3.836, 0.393, 6.185], [2.869, 3.189, 7.415], [0.858, 9.029, 12.816], [0.127, 3.354, 7.719], [2.985, 6.832, 11.368], [7.943, 5.652, 6.136], [7.91, 9.407, 5.316], [0.215, 8.81, 10.23], [6.96, 10.434, 7.496], [2.702, 8.164, 10.509], [5.672, 6.67, 7.78], [6.789, 10.482, 5.875], [5.194, 10.15, 5.635], [2.218, 10.493, 9.563], [2.545, 4.968, 14.94], [5.534, 3.272, 6.541], [10.171, 8.677, 11.773], [0.074, 8.82, 5.839], [6.182, 8.06, 8.475], [6.534, 6.389, 6.448], [7.602, 4.289, 5.264], [2.514, 9.981, 5.933], [3.943, 3.288, 6.186], [4.706, 0.013, 10.499], [9.007, 8.393, 6.042], [5.244, 0.445, 12.003], [3.984, 0.674, 7.79], [2.973, 6.073, 6.354], [8.116, 2.613, 7.167], [3.692, 1.853, 5.431], [0.112, 3.682, 11.358], [1.808, 4.268, 9.443], [9.042, 3.619, 8.015], [3.614, 4.779, 5.532], [7.008, 1.477, 5.231], [4.324, 6.271, 10.635], [8.846, 6.849, 5.489], [1.598, 5.97, 11.303], [5.614, 9.515, 16.257], [8.65, 8.45, 7.64], [5.913, 5.393, 8.748], [3.678, 0.684, 9.385], [6.879, 0.66, 11.909], [9.161, 3.027, 10.991], [4.121, 3.008, 11.188], [5.698, 5.475, 10.381], [9.296, 7.297, 11.943], [5.422, 3.976, 10.96], [7.038, 2.917, 6.001], [7.748, 9.701, 9.864], [1.665, 5.462, 7.105], [4.702, 1.982, 12.296], [0.483, 5.98, 23.763], [3.325, 6.831, 12.957], [1.501, 0.745, 16.94], [8.124, 7.721, 21.754], [5.403, 0.726, 21.949], [6.793, 9.535, 19.787], [8.168, 2.47, 23.708], [0.386, 9.398, 17.344], [0.478, 2.48, 23.768], [3.092, 7.673, 19.574], [0.07, 8.123, 18.929], [5.31, 9.638, 18.314], [1.15, 0.293, 13.791], [0.476, 9.483, 23.769], [6.876, 4.221, 23.336], [5.516, 5.637, 18.266], [4.736, 4.615, 13.849], [10.269, 5.826, 16.392], [3.638, 8.369, 17.809], [4.291, 6.14, 20.007], [8.124, 4.219, 21.75], [8.168, 9.466, 23.714], [5.403, 4.226, 21.946], [1.626, 7.731, 23.34], [0.153, 0.728, 21.952], [9.12, 9.822, 16.437], [2.873, 7.737, 21.753], [5.978, 7.665, 18.491], [8.712, 8.012, 17.799], [8.123, 0.718, 21.756], [5.403, 7.729, 21.948], [9.304, 9.424, 20.038], [2.544, 0.512, 19.782], [0.151, 7.731, 21.953], [4.288, 2.476, 22.235], [6.874, 7.721, 23.339], [8.569, 0.764, 17.678], [2.272, 10.022, 15.412], [1.624, 0.731, 23.343], [8.173, 5.965, 23.709], [9.539, 2.475, 22.237], [7.899, 6.01, 13.796], [5.727, 2.474, 23.763], [2.919, 9.482, 23.713], [1.018, 1.186, 18.776], [1.556, 6.742, 18.543], [4.081, 2.718, 18.032], [7.665, 7.623, 19.632], [7.018, 2.328, 16.875], [0.37, 4.196, 18.657], [6.195, 1.07, 18.382], [8.042, 0.61, 19.614], [2.874, 4.229, 21.75], [2.924, 5.981, 23.704], [2.921, 2.484, 23.712], [9.541, 5.975, 22.237], [10.379, 1.535, 13.008], [3.551, 4.695, 17.774], [1.558, 9.124, 19.826], [9.537, 9.478, 22.24], [6.872, 0.721, 23.34], [3.434, 0.564, 17.877], [5.73, 5.974, 23.76], [4.291, 5.978, 22.231], [9.523, 6.438, 19.919], [0.153, 4.226, 21.952], [8.368, 3.544, 17.622], [2.533, 1.704, 13.854], [1.628, 4.228, 23.338], [4.286, 9.478, 22.238], [5.726, 9.474, 23.766], [2.874, 0.735, 21.756], [8.99, 2.404, 20.123], [7.725, 0.535, 15.216], [8.935, 4.279, 19.333], [3.765, 2.23, 19.947], [8.169, 3.256, 12.265], [8.392, 8.393, 15.195], [8.439, 6.498, 15.926], [4.933, 2.392, 16.056], [7.172, 5.61, 19.456], [3.74, 8.736, 15.764], [3.438, 3.042, 14.87], [6.788, 5.858, 16.651], [10.462, 0.648, 15.488], [2.24, 2.713, 16.593], [5.871, 3.6, 18.144], [6.738, 4.314, 13.37], [6.59, 9.432, 14.377], [4.103, 9.516, 20.08], [4.893, 10.086, 13.297], [4.373, 6.895, 15.292], [8.723, 1.898, 13.998], [1.416, 5.023, 17.335]]}, "structure_after_r2SCAN": {"cell_angstrom": [10.5, 10.5, 29.0], "elements": "O O Si O O Si O O O O Si Si O Si O O Si Si Si O Si O O O Si Si O O O O Si Si O O O O Si O O O O O Si O Si Si O Si O O O O Si O O O O O O O O Si O Si Si Si O O Si O O O O O Hf O O O O O O Hf Hf Hf Hf O Hf Hf O O O O O O O Hf O Hf O O O O O O Hf O Hf Hf O O Hf O Hf O O O O O Hf Hf Hf O O Hf O O O Hf O O O Hf Hf O O Hf O O O O Hf Hf O O O O Zr O O O Zr O O In Zr O O O O In In O O O In Zr", "tags": "1001110011011110011100101001010001101000000101000011000101100111111101012112212121111221111122222121122112221122212211111111222211122122121122221111111111111111111111", "positions_angstrom": [[6.94, 5.825, 11.29], [4.109, 6.675, 7.36], [1.584, 4.051, 7.883], [9.05, 1.372, 10.512], [6.808, 8.078, 12.585], [1.509, 4.339, 10.996], [2.352, 7.379, 5.607], [8.678, 5.124, 7.5], [3.595, 2.175, 9.853], [8.706, 3.671, 9.586], [1.629, 8.667, 6.327], [7.765, 6.849, 12.345], [7.504, 3.058, 14.866], [1.667, 8.902, 9.522], [9.078, 9.725, 12.051], [1.655, 8.47, 7.954], [7.398, 9.168, 8.416], [3.718, 5.748, 14.171], [8.2, 0.115, 11.049], [2.801, 3.684, 11.782], [3.836, 0.393, 6.185], [2.869, 3.189, 7.415], [0.868, 8.831, 12.698], [0.127, 3.354, 7.719], [2.98, 6.778, 11.375], [7.943, 5.652, 6.136], [7.91, 9.407, 5.316], [0.186, 8.736, 10.153], [6.96, 10.434, 7.496], [2.696, 8.088, 10.479], [5.672, 6.67, 7.78], [6.789, 10.482, 5.875], [5.194, 10.15, 5.635], [2.206, 10.438, 9.589], [2.526, 4.8, 14.776], [5.534, 3.272, 6.541], [10.148, 8.546, 11.688], [0.074, 8.82, 5.839], [6.182, 8.06, 8.475], [6.534, 6.389, 6.448], [7.602, 4.289, 5.264], [2.514, 9.981, 5.933], [3.943, 3.288, 6.186], [4.739, -0.022, 10.42], [9.007, 8.393, 6.042], [5.254, 0.368, 11.94], [3.984, 0.674, 7.79], [2.973, 6.073, 6.354], [8.116, 2.613, 7.167], [3.692, 1.853, 5.431], [0.123, 3.615, 11.311], [1.826, 4.278, 9.438], [9.042, 3.619, 8.015], [3.614, 4.779, 5.532], [7.008, 1.477, 5.231], [4.302, 6.178, 10.649], [8.846, 6.849, 5.489], [1.596, 5.911, 11.338], [5.61, 9.37, 16.048], [8.65, 8.45, 7.64], [5.913, 5.393, 8.748], [3.653, 0.638, 9.374], [6.891, 0.569, 11.891], [9.179, 2.943, 10.958], [4.1, 2.932, 11.168], [5.669, 5.384, 10.36], [9.267, 7.178, 11.792], [5.387, 3.864, 10.848], [7.038, 2.917, 6.001], [7.76, 9.64, 9.867], [1.665, 5.462, 7.105], [4.731, 1.91, 12.258], [0.469, 5.817, 23.526], [3.345, 6.793, 12.957], [1.504, 0.6, 16.74], [8.109, 7.558, 21.517], [5.389, 0.563, 21.712], [6.769, 9.356, 19.575], [8.153, 2.306, 23.472], [0.374, 9.243, 17.128], [0.464, 2.317, 23.531], [3.074, 7.508, 19.35], [0.066, 7.962, 18.71], [5.298, 9.475, 18.105], [1.16, 0.134, 13.61], [0.462, 9.319, 23.533], [6.861, 4.057, 23.099], [5.51, 5.491, 18.005], [4.747, 4.504, 13.717], [10.302, 5.679, 16.176], [3.615, 8.232, 17.592], [4.302, 5.998, 19.758], [8.109, 4.055, 21.514], [8.153, 9.303, 23.478], [5.388, 4.062, 21.709], [1.611, 7.568, 23.104], [0.138, 0.565, 21.715], [9.116, 9.672, 16.253], [2.859, 7.574, 21.517], [5.987, 7.512, 18.219], [8.703, 7.843, 17.563], [8.109, 0.554, 21.519], [5.388, 7.566, 21.711], [9.278, 9.257, 19.794], [2.529, 0.346, 19.566], [0.136, 7.567, 21.717], [4.273, 2.313, 21.998], [6.86, 7.558, 23.102], [8.523, 0.605, 17.476], [2.234, 9.839, 15.22], [1.609, 0.567, 23.107], [8.158, 5.802, 23.472], [9.524, 2.312, 22.001], [7.94, 5.891, 13.682], [5.712, 2.311, 23.526], [2.904, 9.319, 23.477], [1.007, 1.029, 18.562], [1.55, 6.578, 18.333], [4.094, 2.551, 17.828], [7.647, 7.456, 19.412], [7.026, 2.164, 16.712], [0.359, 4.039, 18.435], [6.148, 0.92, 18.207], [8.003, 0.446, 19.419], [2.86, 4.065, 21.513], [2.91, 5.818, 23.467], [2.907, 2.32, 23.475], [9.526, 5.811, 22.0], [10.425, 1.43, 12.845], [3.561, 4.521, 17.555], [1.537, 8.962, 19.608], [9.522, 9.314, 22.004], [6.858, 0.558, 23.104], [3.415, 0.398, 17.657], [5.716, 5.811, 23.523], [4.276, 5.814, 21.995], [9.51, 6.282, 19.684], [0.138, 4.062, 21.715], [8.383, 3.378, 17.426], [2.56, 1.505, 13.657], [1.614, 4.065, 23.102], [4.272, 9.315, 22.002], [5.711, 9.31, 23.53], [2.859, 0.572, 21.52], [8.985, 2.229, 19.893], [7.748, 0.397, 15.023], [8.93, 4.118, 19.135], [3.756, 2.065, 19.724], [8.185, 3.162, 12.216], [8.422, 8.262, 14.98], [8.473, 6.382, 15.797], [4.935, 2.22, 15.836], [7.16, 5.455, 19.204], [3.743, 8.588, 15.546], [3.448, 2.869, 14.669], [6.803, 5.661, 16.394], [10.45, 0.53, 15.291], [2.239, 2.552, 16.373], [5.871, 3.446, 17.924], [6.76, 4.205, 13.345], [6.62, 9.316, 14.205], [4.085, 9.356, 19.852], [4.87, 9.945, 13.171], [4.357, 6.686, 15.289], [8.826, 1.798, 13.933], [1.429, 4.859, 17.13]]}, "run_times": ["melt and quench of 2 cells with the learned potential PET-MAD, 64 runs (166 atoms): 2,356 to 4,833 s each on 4 vCPUs (AMD EPYC, Intel Xeon).", "r²SCAN relaxation, 128 runs (166 atoms): 92 to 1,070 s each on 16 vCPUs (AMD EPYC, Intel Xeon).", "HSE06 single point, 4 runs (166 atoms): 469 to 972 s each on 16 vCPUs (AMD EPYC, Intel Xeon)."]}